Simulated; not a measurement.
{"formula": "SnPTe3", "space_group": "Pc", "property": "spin–orbit splittings at the band edges", "method": {"name": "r²SCAN with spin–orbit coupling", "program": "dft", "known_error": "In our tests on 11 semiconductors with no atom heavier than tellurium, r²SCAN's split-off energies were typically 5% under the measured ones (in Carrier and Wei, arXiv:cond-mat/0403409), while its gaps are usually too narrow, and its spin splittings have had only one test against measurement (Sakano et al., arXiv:1205.3005)."}, "notes": ["The bands, and so the gap, were made self-consistent with spin–orbit coupling, with no atom moved.", "Coordinates of k are in the reciprocal axes of the conventional cell.", "The remaining notes are on the crystal's structure and ground state.", "Without spin–orbit coupling, a narrow gap in r²SCAN+rVV10 of a compound of Sb, Te, Hg or Tl can be too wide as well as too narrow."], "caution": "The crystal's structure or ground state is in some doubt; see the notes after the results.", "structure": {"cell": {"a": 7.403, "b": 8.181, "c": 12.615, "beta": 124.61}, "sites": [["Sn", "2a", 0, 0.1383, 0], ["Sn", "2a", 0.4657, 0.3499, 0.5019], ["P", "2a", 0.0749, 0.346, 0.6428], ["P", "2a", 0.3149, 0.1483, 0.7675], ["Te", "2a", 0.0868, 0.072, 0.2613], ["Te", "2a", 0.3207, 0.4476, 0.1514], ["Te", "2a", 0.4723, 0.0354, 0.6531], ["Te", "2a", 0.5781, 0.272, 0.9808], ["Te", "2a", 0.8036, 0.2177, 0.4332], ["Te", "2a", 0.9006, 0.4521, 0.7472]], "relaxed_in": "r²SCAN+rVV10", "starting_structure": "a guess, made by putting other elements into another crystal's structure, and relaxing or resizing it with learned potentials"}, "values": {"r²SCAN_gap_without_the_coupling_eV": 0.82, "r²SCAN_gap_with_the_coupling_eV": 0.72, "valence_top_at": "near k = (0, 0.29, 0)", "conduction_bottom_at": "near k = (0.3, 0.19, −0.57)", "valence_spin_splitting_meV": 66, "conduction_spin_splitting_meV": 30}, "ground_state": {"method": "r²SCAN+rVV10", "program": "dft", "energy_above_hull_meV_per_atom": 75, "magnetic_order": "none"}, "notes_on_the_results": {"notes": ["Without the coupling, neither edge is a threefold level that lies clear of the other bands, so no split-off energy is given.", "Spins at the valence edge: the band's two branches lie 66 meV apart. The edge lies 0.160 Å⁻¹ from the zone-boundary point k = (0, 0.5, 0), where time reversal makes them meet, and 152 meV higher than the band there. That is more than the splitting, so the edge has been moved by something else, and no linear coefficient describes it. Close to that point the band's branches part by 2αk, with α of 1.18 eV Å along [0 1 0], 0.22 roughly along [1 0 1], and next to nothing at right angles to both, which doesn't count as the edge's.", "Spins at the conduction edge: the band's two branches lie 30 meV apart. The edge is a valley away from the k-points at which time reversal makes them meet, so it has no linear coefficient. Of such points the band comes nearest to the edge at the zone-boundary point k = (0.5, 0, 0), 157 meV higher, near which its branches part by 2αk, with α of 0.25 eV Å along [0 1 0] and next to nothing across it.", "The remaining notes are on the crystal's structure and ground state.", "Learned potentials relaxed some other structures of this formula and put them higher, and DFT didn't calculate them, so one may still be lower."]}, "run_times": {"this_property": ["r²SCAN single point (20 atoms, 18 k-points): 37 s on 4 vCPUs (Intel Xeon).", "r²SCAN single point (20 atoms, 72 k-points): 24 s on 16 vCPUs (Intel Xeon).", "r²SCAN single point with band energies, 2 runs (20 atoms, 36 k-points): 69 s (bands at 98 k-points) and 2.1 min (bands at 95 k-points) on 16 vCPUs (Intel Xeon).", "r²SCAN+SOC single point with band energies (20 atoms, 24 k-points, with a search for the band edges over many further k-points): 6.0 min on 16 vCPUs (Intel Xeon).", "Together these used 2.6 vCPU-hours."]}}